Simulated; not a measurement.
{"formula": "ZrCu2Zn", "space_group": "Fm-3m", "property": "surface energy and work function", "of": {"face": "(1 1 1)", "terminations": ["half a plane of Cu, with Zn at 0.89 Å beneath it as cut", "half a plane of Cu, with Zr at 0.89 Å beneath it as cut"]}, "method": {"name": "r²SCAN on a slab", "program": "dft", "known_error": "In our r²SCAN tests, work functions were 0.2 eV too low on average and up to 0.7 (37 faces of 16 crystals), and five elements' mean surface energies within 21% of measurement; compounds' are untested."}, "notes": ["The surface stress is rough: in our test on one face of a metal, it went from 0.8 to 1.9 N/m with the mesh and the thickness.", "The cut leaves half of one plane on each side, and a face that ends in a whole plane can have very different values.", "The cut breaks 18.3 Cu–Cu (3.08 Å), 18.3 Cu–Zn (2.67 Å), 18.3 Zr–Cu (2.67 Å) and 18.3 Zr–Zn (3.08 Å) bonds per nm², for the two new faces together.", "The slab's two sides differ, so its energy and stress are their means, and any pair of numbers is in the order of the terminations.", "The slab is bare and stoichiometric. A learned potential (PET-OMat) chose its cut and starting positions, from which r²SCAN relaxed it, with its middle held. A reconstruction may have been missed, and no other thickness was tried."], "structure": {"cell": {"a": 6.16}, "sites": [["Zr", "4a", 0, 0, 0], ["Cu", "8c", 0.25, 0.25, 0.25], ["Zn", "4b", 0.5, 0.5, 0.5]], "relaxed_in": "r²SCAN", "starting_structure": "a measured one from the Crystallography Open Database", "slab": {"atoms": 32, "thickness_A": 14.2, "surface_cell": {"a": 4.36, "b": 7.54, "gamma": 90.0}}}, "values": {"mean_surface_energy_J_per_m2": 1.94, "work_function_eV": [4.08, 3.7], "mean_tensile_surface_stress_averaged_over_directions_N_per_m": 1.8, "outer_atoms_move_out_from_slab_middle_A": [{"Cu": -0.2}, {"Cu": -0.41}]}, "ground_state": {"method": "r²SCAN", "program": "dft", "energy_above_hull_meV_per_atom": 0, "magnetic_order": "none"}, "notes_on_the_results": {"notes": ["Another cut of this face gives 1.94 J/m², as the mean of its two sides.", "Another cut of this face gives 1.88 J/m²."]}, "run_times": {"this_property": ["The learned potential PET-OMat, first guess at the structure, which DFT may not use (4 atoms): 8 s on 4 vCPUs (Intel Xeon).", "The learned potential PET-OMat, screening and relaxations of candidate slabs, 3 runs (at most 112 atoms): from 35 s (1 face) to 2.1 min (8 faces) on 16 vCPUs (AMD EPYC), summing to 3.4 min.", "r²SCAN relaxation in a fixed cell, 6 runs (cell with vacuum): from 19 s (16 atoms, 81 k-points, 5 steps) to 72 s (32 atoms, 45 k-points, 5 steps) on 16 vCPUs, summing to 4.5 min.", "r²SCAN single point, 7 runs: from 27 s (20 atoms, 169 k-points, cell with vacuum) to 86 s (32 atoms, 104 k-points, cell with vacuum) on 16 vCPUs (AMD EPYC), summing to 5.6 min.", "r²SCAN single point, 4 runs: from 22 s (4 atoms, 3,211 k-points) to 72 s (4 atoms, 3,510 k-points) on 4 vCPUs (AMD EPYC), summing to 3.0 min.", "Together these used 3.8 vCPU-hours.", "These runs were for 6 cuts of its faces together."]}}